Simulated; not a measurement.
{"formula": "CuBr", "space_group": "F-43m", "property": "the electronic and static permittivities, Born charges and optical vibrations at Γ", "method": {"name": "a repeat of the dielectric response, starting from the crystal as relaxed in r²SCAN", "program": "VASP 6.6.1; our DFT code", "the_first_calculation_was_run_in": "r²SCAN", "as_run": ["The electronic permittivity wasn't repeated. In r²SCAN the least direct gap is only 0.90 eV, and under 1 eV VASP's response needs more k-points than we give it time for. The ions' part of the permittivity wasn't repeated."], "the_first_calculation_in_general": "Perturbation theory gives the electronic permittivity and, except in most magnets, the Born charges. Where it can't take the ground state's functional, another stands in. Harmonic vibrations give the ions' part. Against measurements, r²SCAN's electronic permittivity was typically 5% off (HSE06's 2%), at worst 31% high or 66% low, and the top frequency 3%. Across 120 crystals, r²SCAN's static permittivity was typically 4% off below 20, and 21% above. Our DFT code gives the electrons' response and force constants. A repeat uses VASP. Our own scripts take slopes where runs give only forces or Berry phases, impose symmetry and sum rules, find the modes, and apply Gonze and Lee's formulas."}, "caution": "Some of these results are doubtful; see the notes after them.", "structure": {"cell": {"a": 5.656}, "sites": [["Cu", "4a", 0, 0, 0], ["Br", "4c", 0.25, 0.25, 0.25]], "relaxed_in": "r²SCAN", "starting_structure": "a measured one from the Crystallography Open Database"}, "values": {"lowest_optical_vibration_at_Γ_in_cm⁻¹": 131, "highest_vibration_at_Γ_without_the_longitudinal_shift_in_cm⁻¹": 131}, "notes_on_the_results": {"notes": ["The electronic permittivity wasn't repeated. In r²SCAN the least direct gap is only 0.90 eV, and under 1 eV VASP's response needs more k-points than we give it time for. The ions' part of the permittivity wasn't repeated.", "The Born charges weren't repeated either, so only the lowest and highest transverse frequencies count as repeated.", "VASP calculated the vibrations at Γ from displacements in r²SCAN, for the crystal as our DFT code relaxed it.", "Optical vibrations at Γ in cm⁻¹: 131 (×3). Its kinetic energy is 56% Cu and 44% Br. In a polar crystal these are the transverse frequencies."]}, "run_times": {"this_calculation": ["Our DFT code, r²SCAN DFPT Γ-point phonons with their ground state (2 atoms, 8×8×8 k-mesh): 34 s on 4 vCPUs (Intel Xeon)."]}}